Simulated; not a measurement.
{"formula": "SrCoOSe", "space_group": "P6_3mc", "property": "electronic permittivity and Born charges", "method": {"name": "HSE06 perturbation theory, with the ions held, on the structure from r²SCAN, in its magnetic order and averaged over that order's domains", "program": "dft", "known_error": "In our tests of HSE06 on 15 magnetic insulators, beside four in which it gave no value or didn't finish, the electronic permittivity was typically 6% from the measured one, and no crystal's mean error was much over 10%, except in two compounds of Eu, whose values were 20 and 51% too high."}, "notes": ["The indices and the reflectance, at normal incidence, hold well below the gap and above the vibrations, and the polarisability is by Clausius and Mossotti's relation. A single permittivity is a mean over directions, and the single index and the reflectance follow from the mean electronic permittivity. The principal indices are listed lowest first, and the birefringence is their spread.", "Tensors have x along a and y in the plane of a and b, and a Born tensor is that of the atom at its site's listed position, with a row for each direction of the field.", "The structure's stability wasn't tested in HSE06.", "The remaining notes are on the crystal's structure and ground state.", "r²SCAN can choose the wrong magnetic order, or give one to a crystal that really has none.", "r²SCAN puts the magnetic metals Cr, Fe and Co too low in energy beside many of their compounds, so this crystal's energy above the hull may be too high."], "caution": "Some of these results are doubtful; see the notes after them.", "structure": {"cell": {"a": 4.02, "c": 11.441}, "sites": [["Sr", "2b", "1/3", "2/3", 0], ["Co", "2a", 0, 0, 0.2243], ["O", "2a", 0, 0, 0.0633], ["Se", "2b", "1/3", "2/3", 0.2966]], "relaxed_in": "r²SCAN", "starting_structure": "a calculated one from the Alexandria database"}, "values": {"electronic_permittivity": 4.82, "refractive_index": 2.2, "principal_refractive_indices": [2.069, 2.256, 2.256], "birefringence": 0.187, "reflectance_below_the_gap": 0.14, "electronic_polarisability_Å3_per_formula_unit": 10.7, "electronic_permittivity_tensor": [[5.09, 0, 0], [0, 5.09, 0], [0, 0, 4.28]], "born_charges_e": [{"site": "Sr", "mean": 2.57, "tensor": [[2.48, 0, 0], [0, 2.48, 0], [0, 0, 2.76]]}, {"site": "Co", "mean": 1.55, "tensor": [[1.5, 0, 0], [0, 1.5, 0], [0, 0, 1.65]]}, {"site": "O", "mean": -2.36, "tensor": [[-1.98, 0, 0], [0, -1.98, 0], [0, 0, -3.12]]}, {"site": "Se", "mean": -1.76, "tensor": [[-2.0, 0, 0], [0, -2.0, 0], [0, 0, -1.29]]}]}, "ground_state": {"method": "r²SCAN", "program": "dft", "energy_above_hull_meV_per_atom": 23, "magnetic_order": "antiferromagnetic"}, "notes_on_the_results": {"notes": ["Where the gap without exact exchange is narrow or closed, as it is here, HSE06's electronic permittivity can be far off.", "The remaining notes are on the crystal's structure and ground state.", "A non-collinear magnetic order, of which none was calculated, is likely to be lower.", "In its magnetic order, a distortion shifts atoms by up to 0.01 Å, which is averaged out in the structure that is given.", "Without a U, the gap in r²SCAN of a compound with moments on an open d shell can be several times too narrow."]}, "run_times": {"this_property": ["HSE06 single point (32 atoms, 18 k-points, spin-polarised): 9.2 min on 16 vCPUs (Intel Xeon).", "HSE06 DFPT permittivity and Born charges with their ground state (32 atoms, 18 k-points, further k-points of its own for the field's response, spin-polarised): 23 min on 32 vCPUs (AMD EPYC).", "Together these used 15 vCPU-hours."]}}